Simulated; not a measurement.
{"conductor": "NiAl (CsCl type)", "space_group": "Pm-3m (221)", "shape": "a free-standing (110) film", "atoms_in_the_bare_cut's_repeat": "Al15Ni15", "nominal_thickness_nm_at_r²SCAN's_lattice": 3.04, "series": ["The (110) films of NiAl (CsCl type)", "Conductors' bare films of about 3 nm in thickness"], "about": "The ballistic conductance counts the channels that are open along the current, with the atoms at rest. It's the most that this perfect periodic structure could pass, with ideal contacts, and isn't a resistivity: a real line conducts far less once it's longer than a mean free path, and roughness can scatter its surface's states most.", "method": "Plane-wave PAW DFT in VASP, in r²SCAN, PBEsol and RPBE, at 450 eV, with the datasets Al and Ni, about 15 Å of vacuum and no dipole correction. The structure is r²SCAN's, and in PBEsol and RPBE it's scaled evenly to that method's own bulk volume, without being relaxed again. The self-consistent run, which gives the work function, has a Gaussian smearing of 0.06 eV, and k-points that span 60 Å or more. In its fixed potential we took the bands and their slopes at 192 k-points in r²SCAN. Our own script then continued each level linearly across its cell of that mesh, found the chemical potential at 300 K, and averaged the number of open channels over the electrons' energies. The bulk's values are calculated likewise, along the same direction. The nominal thickness is that of a layer that holds the conductor's atoms at the bulk's mean volume for an atom. The excess energy is at 0 K, over as much of the bulk crystal as its atoms make. 1 fΩ m² is 10⁻¹⁵ Ω m², and one quantum is 77.5 µS.", "structure_found_by": "It's a flat cut through the crystal. It keeps r²SCAN's bulk lattice along its plane, in the shortest repeat. PBEsol relaxed all its atoms, both as cut and from a shaken start with no symmetry. The shaken one ended no lower, to within 9 meV, so r²SCAN then relaxed the other. Longer repeats and other packings weren't searched, so it needn't be the lowest form, and a real film might reconstruct or break up. r²SCAN's relaxation has 0.1 eV of smearing, and k-points that span 40 Å or more. With those it also tried a start with parallel moments and one with mixed signs. No moment of 0.1 μB stayed that lowers the cell by 3 meV, so the final runs start with no spin.", "tests": "Our sums gave free electrons' exact conductance within 1% in one, two and three dimensions, but they can miscount at a node or a small gap, usually upwards, unless the mesh there is very fine. Several metals' bulk conductances are within about 1% of those that a second code, our DFT code, gave by another method, and CoSi's and CuAl2's within 3%. A finer mesh moved most tested bulks' by at most about 1%. In seven films, of Cu, Ru, Mo, NiAl, MoP, CoSi and NbAs, a cutoff of 600 eV, 5 Å more vacuum, denser k-points or a finer mesh for the bands moved r²SCAN's conductance by at most 1.1%, its excess energy by 0.4% and its work function by 0.03 eV (0.7%). ", "lab_check": "The conductance hasn't been checked against measurements. The work functions missed our check, on 24 clean faces of ten elements, in films of 1.5 nm or more, against Derry, Kern and Worth's recommended values (as arXiv:1902.07811 quotes them). On average r²SCAN's were 0.28 eV (5.9%) off, PBEsol's 0.20 eV (4.2%) and RPBE's 0.41 eV (8.7%), mostly too low, where our mark was 5%. Their changes between faces were 38 to 43% off, against a mark of 35%, though about 89% had the right sign.", "results": {"r²SCAN": {"ballistic_conductance_along": {"[001]": {"in_quanta_of_2e2_over_h_per_nm_of_width": 36.9, "per_area_of_the_cross_section_per_fOhm_m2": 0.942, "the_bulk's_per_fOhm_m2": 0.988, "over_the_bulk's": 0.954, "quanta_with_the_chemical_potential_shifted_by_eV": {"-0.2": 36.5, "-0.1": 36.2, "+0.1": 35.7, "+0.2": 35.2}, "conductivity_over_the_bulk's_if_all_states_had_one_lifetime": 0.843}, "[1-10]": {"in_quanta_of_2e2_over_h_per_nm_of_width": 35.0, "per_area_of_the_cross_section_per_fOhm_m2": 0.894, "the_bulk's_per_fOhm_m2": 1.03, "over_the_bulk's": 0.87, "quanta_with_the_chemical_potential_shifted_by_eV": {"-0.2": 34.6, "-0.1": 35.3, "+0.1": 34.5, "+0.2": 35.2}, "conductivity_over_the_bulk's_if_all_states_had_one_lifetime": 0.775}}, "density_of_states_at_the_chemical_potential_per_eV_and_atom_of_the_conductor": 0.415, "the_bulk's_density_of_states": 0.391, "work_function_eV": 4.85, "excess_energy_eV_per_atom": 0.086, "excess_energy_per_nominal_surface_J_m2": 1.78}, "PBEsol": {"lengths_scaled_by": 1.0003, "ballistic_conductance_along": {"[001]": {"in_quanta_of_2e2_over_h_per_nm_of_width": 37.5, "per_area_of_the_cross_section_per_fOhm_m2": 0.957, "the_bulk's_per_fOhm_m2": 0.995, "over_the_bulk's": 0.962, "quanta_with_the_chemical_potential_shifted_by_eV": {"-0.2": 37.2, "-0.1": 36.8, "+0.1": 35.8, "+0.2": 35.3}, "conductivity_over_the_bulk's_if_all_states_had_one_lifetime": 0.85}, "[1-10]": {"in_quanta_of_2e2_over_h_per_nm_of_width": 35.6, "per_area_of_the_cross_section_per_fOhm_m2": 0.908, "the_bulk's_per_fOhm_m2": 1.03, "over_the_bulk's": 0.88, "quanta_with_the_chemical_potential_shifted_by_eV": {"-0.2": 35.3, "-0.1": 35.6, "+0.1": 35.1, "+0.2": 35.5}, "conductivity_over_the_bulk's_if_all_states_had_one_lifetime": 0.798}}, "density_of_states_at_the_chemical_potential_per_eV_and_atom_of_the_conductor": 0.424, "the_bulk's_density_of_states": 0.401, "work_function_eV": 4.85, "excess_energy_eV_per_atom": 0.087, "excess_energy_per_nominal_surface_J_m2": 1.81}, "RPBE": {"lengths_scaled_by": 1.0186, "ballistic_conductance_along": {"[001]": {"in_quanta_of_2e2_over_h_per_nm_of_width": 37.0, "per_area_of_the_cross_section_per_fOhm_m2": 0.926, "the_bulk's_per_fOhm_m2": 0.966, "over_the_bulk's": 0.959, "quanta_with_the_chemical_potential_shifted_by_eV": {"-0.2": 37.0, "-0.1": 36.2, "+0.1": 35.3, "+0.2": 34.7}, "conductivity_over_the_bulk's_if_all_states_had_one_lifetime": 0.845}, "[1-10]": {"in_quanta_of_2e2_over_h_per_nm_of_width": 35.3, "per_area_of_the_cross_section_per_fOhm_m2": 0.885, "the_bulk's_per_fOhm_m2": 0.997, "over_the_bulk's": 0.887, "quanta_with_the_chemical_potential_shifted_by_eV": {"-0.2": 35.2, "-0.1": 35.7, "+0.1": 35.9, "+0.2": 36.7}, "conductivity_over_the_bulk's_if_all_states_had_one_lifetime": 0.8}}, "density_of_states_at_the_chemical_potential_per_eV_and_atom_of_the_conductor": 0.446, "the_bulk's_density_of_states": 0.425, "work_function_eV": 4.65, "excess_energy_eV_per_atom": 0.072, "excess_energy_per_nominal_surface_J_m2": 1.44}}, "agreement_on_the_conductance_per_area": {"[001]": {"range_across_methods_as_percent_of_their_mean": 3, "it_is": "below the bulk's in every method"}, "[1-10]": {"range_across_methods_as_percent_of_their_mean": 3, "it_is": "below the bulk's in every method"}}, "inside_the_film": {"about": "In r²SCAN. The shares of the conductance along [001] weigh each state by its projections on the atoms' spheres, which favour d orbitals.", "layers": 15, "spacings_of_the_top_layers_in_the_bulk_and_here_A": [[2.023, 2.016], [2.023, 2.014], [2.023, 2.03]], "percent_of_the_conductance_by_layer_from_the_top": [["AlNi", 8.2], ["AlNi", 6.8], ["AlNi", 6.8], ["AlNi", 6.4], ["AlNi", 6.0], ["AlNi", 6.2], ["AlNi", 6.5], ["AlNi", 6.4], ["AlNi", 6.5], ["AlNi", 6.2], ["AlNi", 6.0], ["AlNi", 6.4], ["AlNi", 6.8], ["AlNi", 6.8], ["AlNi", 8.2]], "surface_states": {"about": "States with over three quarters of their weight within 5 Å of the outermost atoms. We haven't tested which of them are topological.", "percent_of_the_conductance": 5, "percent_of_the_atoms_that_lie_there": 40}}, "structure_in_r²SCAN": {"repeat_A": [[2.8616, 0.0, 0.0], [0.0, 4.0469, 0.0]], "currents'_directions": {"[001]": [1.0, 0.0, 0.0], "[1-10]": [0.0, 1.0, 0.0]}, "atoms_A": [["Al", 1.431, 2.023, 7.407], ["Ni", 0.0, 0.0, 7.58], ["Al", 1.431, 0.0, 9.496], ["Ni", 0.0, 2.023, 9.524], ["Al", 1.431, 2.023, 11.533], ["Ni", 0.0, 0.0, 11.515], ["Al", 1.431, 0.0, 13.552], ["Ni", 0.0, 2.023, 13.555], ["Al", 1.431, 2.023, 15.577], ["Ni", 0.0, 0.0, 15.582], ["Al", 1.431, 0.0, 17.604], ["Ni", 0.0, 2.023, 17.599], ["Al", 1.431, 2.023, 19.625], ["Ni", 0.0, 0.0, 19.628], ["Al", 1.431, 0.0, 21.65], ["Ni", 0.0, 2.023, 21.65], ["Al", 1.431, 2.023, 23.675], ["Ni", 0.0, 0.0, 23.672], ["Al", 1.431, 0.0, 25.696], ["Ni", 0.0, 2.023, 25.701], ["Al", 1.431, 2.023, 27.723], ["Ni", 0.0, 0.0, 27.718], ["Al", 1.431, 0.0, 29.748], ["Ni", 0.0, 2.023, 29.745], ["Al", 1.431, 2.023, 31.767], ["Ni", 0.0, 0.0, 31.785], ["Al", 1.431, 0.0, 33.804], ["Ni", 0.0, 2.023, 33.776], ["Al", 1.431, 2.023, 35.893], ["Ni", 0.0, 0.0, 35.72]]}, "run_times": ["r²SCAN relaxation of a bulk crystal, in VASP, 2 runs (2 atoms): 11 to 27 s each on 16 vCPUs (AMD EPYC).", "r²SCAN bands of a bulk crystal, in VASP (2 atoms): 209 s on 16 vCPUs (AMD EPYC).", "PBEsol relaxation of a bulk crystal, in VASP, 2 runs (2 atoms): 7 to 8 s each on 16 vCPUs (AMD EPYC).", "PBEsol bands of a bulk crystal, in VASP (2 atoms): 84 s on 16 vCPUs (AMD EPYC).", "RPBE relaxation of a bulk crystal, in VASP, 2 runs (2 atoms): 8 to 10 s each on 16 vCPUs (AMD EPYC).", "RPBE bands of a bulk crystal, in VASP (2 atoms): 85 s on 16 vCPUs (AMD EPYC).", "PBEsol relaxation of a film, in VASP, 2 runs (30 atoms): 330 to 952 s each on 32 vCPUs (AMD EPYC, Intel Xeon).", "r²SCAN relaxation of a film, in VASP (30 atoms): 1,059 s on 32 vCPUs (Intel Xeon).", "r²SCAN single point of a film, in VASP, 2 runs (30 atoms): 1,281 to 2,668 s each on 32 vCPUs (Intel Xeon).", "r²SCAN bands of a film, in VASP (30 atoms): 2,099 s on 32 vCPUs (AMD EPYC).", "r²SCAN single point of a bulk crystal, in VASP (2 atoms): 75 s on 16 vCPUs (AMD EPYC).", "PBEsol bands of a film, in VASP (30 atoms): 2,040 s on 32 vCPUs (AMD EPYC).", "PBEsol single point of a bulk crystal, in VASP (2 atoms): 38 s on 16 vCPUs (AMD EPYC).", "RPBE bands of a film, in VASP (30 atoms): 1,051 s on 32 vCPUs (AMD EPYC).", "RPBE single point of a bulk crystal, in VASP (2 atoms): 42 s on 16 vCPUs (AMD EPYC)."]}